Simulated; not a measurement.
{"formula": "CoNiSi", "space_group": "Pnma", "property": "electric field gradients and quadrupole couplings", "method": {"name": "r²SCAN", "program": "our DFT code", "known_error": "In our tests on 74 crystals, none a known magnet or with a U, 83 quadrupole couplings lay typically 10% from the measured ones, but small ones can be far off, and in four salts with nearly degenerate d orbitals Fe's Mössbauer splittings were mostly 1.6 to 3 times too large."}, "notes": ["The gradients are for atoms at rest. Vzz is the tensor's principal value of largest size. A coupling is the size of eQVzz/h, for the isotope's tabulated quadrupole moment Q (Stone, IAEA, INDC(NDS)-0833, 2021).", "The gradient at Ni is less sure than the known error says. In our repeats of gradients over 0.3 × 10²¹ V/m² that passed our other checks, our DFT code's and VASP's sizes differed by over a quarter at 17 of 48 sites of Ni and 12 of 44 of Ir, against 4% of all others.", "The gradients are those of the magnetic state, whose order, uneven filling of the orbitals or slight distortion can give a site a gradient or an asymmetry that the structure's symmetry forbids. Where it makes a site's atoms differ, the largest is given. An NQR line leaves out the hyperfine field of that order, which would split it.", "The remaining notes are on the crystal's structure and ground state.", "A crystal with this formula and space group has been made, but this one began from another, predicted structure, and needn't have the same arrangement of atoms.", "r²SCAN puts the magnetic metals Cr, Fe and Co too low in energy beside many of their compounds, so one that has been made can seem unstable, most of all where that element is among its competing phases.", "r²SCAN can give a metal moments that are too large, or that the real one lacks, and can choose the wrong order."], "caution": "Some of these results are doubtful; see the notes after them.", "structure": {"cell": {"a": 6.46, "b": 2.621, "c": 7.524}, "sites": [["Co", "4c", 0.1181, 0.25, 0.0959], ["Ni", "4c", 0.0485, 0.25, 0.6457], ["Si", "4c", 0.2597, 0.25, 0.37]], "relaxed_in": "r²SCAN", "starting_structure": "a calculated one from the Alexandria database"}, "values": {"sites": {"Co": {"Vzz_1e21_V_per_m2": 2.99, "asymmetry": 0.83, "Vzz_axis": "along b", "isotope": "59Co", "quadrupole_coupling_size_MHz": 30.4, "highest_NQR_line_MHz": 6.02}, "Ni": {"Vzz_1e21_V_per_m2": -1.29, "asymmetry": 0.85, "isotope": "61Ni", "quadrupole_coupling_size_MHz": 5.06, "highest_NQR_line_MHz": 2.82}, "Si": {"Vzz_1e21_V_per_m2": -4.3, "asymmetry": 0.87}}}, "ground_state": {"method": "r²SCAN", "program": "our DFT code", "energy_above_hull_meV_per_atom": 71, "magnetic_order": "ferromagnetic", "kind_of_order_is_decided_in_this_method": false}, "notes_on_the_results": {"notes": ["By Löwdin's projections, Co's d orbitals hold 8.01 electrons, and dxy + dx²−y² − (dxz + dyz)/2 − dz² is +0.12, with z along the axis of Vzz. These counts move charge from anions to cations, so they compare only between sites with like neighbours, and to about 0.03 electron. A positive imbalance makes Vzz more positive, but uneven p orbitals, which aren't counted, often outweigh it.", "At Ni and Si, a coarser mesh of k-points may change the gradient by up to a quarter, or by 0.04 × 10²¹ V/m² where it is small.", "Where the asymmetry is near 1, Vzz's sign and axis say little.", "The remaining notes are on the crystal's structure and ground state.", "Another structure of this formula, one from the Materials Project in space group Pnma too but with its atoms arranged differently, lies 65 meV per atom below the crystal.", "The magnetic order is undecided, since the lowest states are too close to rank with confidence."]}, "run_times": {"this_property": ["Our DFT code, r²SCAN single point with electric field gradients, 2 runs (12 atoms, spin-polarised): 55 s (1,428 k-points) and 65 s (700 k-points) on 16 vCPUs (AMD EPYC).", "Our DFT code, r²SCAN single point (12 atoms, 700 k-points, spin-polarised): 68 s on 16 vCPUs (AMD EPYC).", "Together these used 50 vCPU-minutes."]}}